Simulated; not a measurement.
{"material": "amorphous SiO₂/largely crystalline HfO₂ with an oxide layer of In", "family": "dipole layers between amorphous silica and largely crystalline hafnia", "design": {"dopant": "In", "codopant": null, "share": 50}, "added_cations_1e14_per_cm2": {"In": 7.26}, "method": "Learned potentials made this structure. NEP89 quenched the two films, and PET-MAD relaxed them, and then, with every mass set to 25 u, melted the middle of the stack at 5000 K, held it at 3200 K for 4.5 ps, cooled it to 1400 K in 9 ps and then to 100 K, and relaxed it. r²SCAN at 500 eV (PAW, Γ point, dipole correction) then relaxed it for up to 12 steps, towards 0.12 eV/Å. Atoms tagged 0 stayed where the potentials put them, and those tagged 2 moved as one body. The undoped stacks' and crystalline oxides' values were calculated beforehand in the DFT code, with the same PAW files. A threshold shift is the vacuum step of a blank, which is the same stack with a layer of HfO₂, less this stack's.", "check_against_measurements": "This method missed its check: for six elements, differences between mean shifts were 0.32 V off, where 0.25 was allowed and predicting no change gives 0.44. That supports a large change's direction, and not its size. The other quantities are unchecked. No measured shift was compared for In.", "limits": "There is no silicon channel, gate metal or fixed charge, and the layer was put at the interface by hand. The potentials have no explicit long-range electrostatics. PET-MAD's energies favour large dipoles more than r²SCAN's do, so it probably exaggerates differences between layers. The slab's free faces can set its gap. The melt's height is fixed by an assumed volume for each oxide, which the added thickness mostly repeats.", "note": "This is one small glass. Its step scatters from glass to glass by 0.6 to 1.2 V, depending on the layer, so only the mean of many is a prediction. A state's shares are as the DFT code divides it among the atoms, and another division would give other shares.", "zero_of_the_shifts": "The blank only adds HfO₂ to HfO₂, which should shift nothing, yet its vacuum step lies 0.26 ± 0.05 V from that of the stack with no layer, for an unknown cause. So the zero of these shifts is unsure by about that much, and those from the blank were mostly more negative than the measured ones. This layer's mean shift is negative from the blank and positive from the stack with no layer, so the calculation doesn't show which way it moves a threshold.", "threshold_shift_of_all_cells_V": {"mean": -0.026, "standard_error": 0.066, "cells": 124, "mean_from_the_stack_with_no_layer": 0.25}, "r2SCAN": {"vacuum_step_hafnia_less_silica_eV": -1.149, "slab_gap_eV": 2.951, "highest_filled_state_shares": {"O": 0.95, "Si": 0.0, "Hf": 0.03, "In": 0.02}, "lowest_empty_state_shares": {"O": 0.55, "Si": 0.03, "Hf": 0.03, "In": 0.39}, "threshold_shift_V": 0.181, "largest_force_left_eV_per_angstrom": 0.526, "dopants": {"In": {"effective_coordination_number": 5.06, "oxygen_bond_angstrom": 2.17, "share_of_its_oxygens_on_Si": 0.42, "share_of_its_oxygens_on_Hf": 0.62}}, "Si_O_Si_bridges": 43, "oxygens_on_one_Si": 10, "O_O_bonds": 0}, "structure_from_the_learned_potentials": {"cell_angstrom": [10.5, 10.5, 29.0], "elements": "O O O Si O O Si O O Si Si Si O O Si Si O Si O Si O Si Si Si O O Si O Si O O O Si Si O O Si O O Si O O Si O O O O O O O O O O Si O Si Si O O Si O O O O O O O O Si O O O O Hf Hf O O O O O O O O Hf Hf O O Hf O O O Hf O O O O Hf Hf O O O O Hf O Hf O O O Hf O Hf Hf O O O O O Hf Hf Hf O O O Hf Hf O O Hf O Hf O O O Hf O Hf O O O O Hf O Hf O In In O O O O In In O O In O In O In O O O O In", "tags": "01101111001111000100001000001101110101111011110100001100111001111000101021211221222121121211111111222211122221221211122112212211122222112112221111111111111111111111", "positions_angstrom": [[9.99, 1.163, 5.493], [6.494, 1.372, 10.632], [4.155, 8.25, 13.643], [6.334, 0.602, 7.283], [10.17, 8.402, 9.491], [9.929, 4.25, 12.293], [8.306, 4.029, 12.248], [0.147, 8.905, 12.093], [8.33, 4.993, 7.986], [7.31, 4.896, 9.25], [0.046, 1.724, 9.391], [4.612, 8.54, 10.082], [8.481, 9.957, 10.882], [0.488, 2.877, 10.389], [10.016, 8.405, 7.874], [2.273, 7.023, 7.103], [2.165, 5.665, 6.205], [6.974, 7.381, 11.059], [5.89, 4.426, 8.569], [10.462, 2.546, 6.282], [2.137, 4.033, 8.275], [7.879, 7.685, 6.06], [0.3, 2.039, 15.248], [8.198, 4.75, 6.369], [9.816, 9.944, 7.373], [5.176, 10.099, 6.731], [4.969, 8.501, 6.953], [7.59, 0.715, 6.265], [3.561, 3.288, 11.378], [6.872, 6.391, 9.787], [8.616, 7.689, 7.498], [7.493, 2.303, 16.253], [0.786, 4.036, 11.444], [9.537, 8.719, 10.97], [2.608, 6.528, 8.628], [7.863, 4.242, 10.645], [9.007, 10.452, 6.048], [2.172, 3.588, 12.233], [3.657, 4.52, 10.316], [7.728, 0.554, 9.98], [3.323, 1.858, 10.62], [3.49, 7.952, 6.509], [4.596, 7.004, 12.633], [8.537, 7.509, 11.409], [8.97, 1.513, 9.634], [5.029, 3.08, 12.131], [8.546, 9.016, 5.296], [7.723, 2.531, 12.549], [6.987, 0.029, 8.648], [0.841, 7.789, 7.153], [8.214, 6.169, 5.526], [1.482, 3.083, 5.922], [3.992, 7.405, 11.13], [6.275, 1.943, 12.12], [6.249, 7.796, 6.215], [5.566, 3.624, 7.171], [2.414, 5.142, 9.446], [6.213, 6.9, 12.415], [1.145, 0.531, 9.823], [2.477, 4.132, 6.69], [10.492, 2.224, 7.865], [7.648, 4.812, 13.523], [6.111, 8.757, 10.718], [3.584, 9.81, 10.144], [4.209, 5.671, 13.428], [5.664, 2.043, 7.483], [4.088, 3.887, 6.542], [4.992, 8.235, 8.542], [2.538, 0.441, 10.698], [6.736, 4.058, 6.122], [1.187, 5.319, 10.508], [9.41, 3.754, 5.939], [3.454, 0.447, 21.69], [8.802, 0.514, 19.658], [2.042, 5.704, 22.175], [4.836, 2.172, 19.764], [10.028, 2.215, 19.889], [8.663, 2.205, 23.654], [8.665, 9.201, 23.656], [2.194, 5.726, 19.732], [0.927, 0.454, 21.889], [6.178, 3.955, 21.89], [0.605, 9.205, 23.701], [6.286, 5.62, 18.153], [9.959, 0.453, 23.282], [4.695, 5.841, 19.396], [2.076, 7.568, 17.734], [2.043, 9.204, 22.175], [10.375, 1.509, 16.758], [8.664, 5.705, 23.657], [9.947, 5.79, 19.883], [9.06, 3.966, 19.637], [7.534, 2.243, 19.958], [2.342, 0.384, 17.836], [7.416, 5.696, 20.005], [2.379, 9.189, 20.038], [3.484, 7.559, 19.332], [6.453, 2.259, 18.162], [8.706, 7.448, 21.697], [3.413, 9.202, 23.648], [8.707, 0.449, 21.699], [0.604, 2.205, 23.703], [0.825, 9.287, 17.458], [3.996, 10.442, 15.374], [0.658, 6.004, 18.304], [6.179, 0.456, 21.889], [3.453, 3.951, 21.692], [0.925, 3.954, 21.887], [4.706, 7.454, 23.276], [0.018, 0.023, 18.847], [7.294, 9.205, 22.182], [2.041, 2.205, 22.174], [4.827, 9.23, 19.393], [5.852, 2.204, 23.703], [4.676, 7.655, 17.288], [7.781, 4.09, 18.077], [5.216, 3.883, 17.926], [4.706, 0.453, 23.275], [9.959, 3.953, 23.281], [0.97, 2.027, 18.446], [10.211, 7.876, 18.541], [0.928, 7.453, 21.889], [6.18, 7.455, 21.891], [3.718, 3.815, 19.411], [4.706, 3.954, 23.276], [5.853, 5.704, 23.704], [7.869, 9.222, 20.121], [3.595, 1.8, 16.219], [4.974, 0.873, 17.637], [7.293, 2.205, 22.181], [3.411, 2.202, 23.645], [3.413, 5.705, 23.646], [0.606, 5.703, 23.701], [9.958, 7.453, 23.281], [1.609, 8.994, 15.409], [8.617, 7.4, 19.654], [3.455, 7.45, 21.69], [2.287, 2.153, 20.062], [9.635, 6.011, 16.66], [8.704, 3.952, 21.699], [7.294, 5.705, 22.183], [5.853, 9.206, 23.703], [3.665, 0.422, 19.496], [2.728, 3.061, 17.744], [0.816, 9.895, 13.702], [3.552, 8.382, 15.744], [7.304, 7.482, 18.084], [5.943, 0.759, 13.13], [1.893, 1.828, 15.101], [4.684, 3.015, 15.215], [4.231, 10.33, 13.363], [6.052, 9.342, 17.676], [0.192, 3.995, 18.249], [10.011, 0.879, 14.332], [8.559, 4.224, 15.949], [6.782, 5.58, 16.042], [8.398, 0.43, 15.933], [7.055, 9.205, 15.804], [5.693, 4.591, 14.389], [10.213, 3.497, 15.021], [2.396, 0.112, 12.335], [9.684, 9.246, 16.282], [7.578, 0.39, 18.054], [8.35, 7.577, 16.198]]}, "structure_after_r2SCAN": {"cell_angstrom": [10.5, 10.5, 29.0], "elements": "O O O Si O O Si O O Si Si Si O O Si Si O Si O Si O Si Si Si O O Si O Si O O O Si Si O O Si O O Si O O Si O O O O O O O O O O Si O Si Si O O Si O O O O O O O O Si O O O O Hf Hf O O O O O O O O Hf Hf O O Hf O O O Hf O O O O Hf Hf O O O O Hf O Hf O O O Hf O Hf Hf O O O O O Hf Hf Hf O O O Hf Hf O O Hf O Hf O O O Hf O Hf O O O O Hf O Hf O In In O O O O In In O O In O In O In O O O O In", "tags": "01101111001111000100001000001101110101111011110100001100111001111000101021211221222121121211111111222211122221221211122112212211122222112112221111111111111111111111", "positions_angstrom": [[9.99, 1.163, 5.493], [6.48, 1.34, 10.636], [3.836, 8.078, 13.528], [6.334, 0.602, 7.283], [10.1, 8.338, 9.481], [9.9, 4.351, 12.215], [8.289, 4.082, 12.182], [0.161, 8.903, 11.965], [8.33, 4.993, 7.986], [7.31, 4.896, 9.25], [0.053, 1.722, 9.386], [4.576, 8.577, 10.042], [8.426, 9.919, 10.877], [0.422, 2.903, 10.374], [10.016, 8.405, 7.874], [2.273, 7.023, 7.103], [2.165, 5.665, 6.205], [6.883, 7.376, 11.1], [5.89, 4.426, 8.569], [10.462, 2.546, 6.282], [2.137, 4.033, 8.275], [7.879, 7.685, 6.06], [-0.34, 2.038, 14.718], [8.198, 4.75, 6.369], [9.816, 9.944, 7.373], [5.176, 10.099, 6.731], [4.969, 8.501, 6.953], [7.59, 0.715, 6.265], [3.55, 3.327, 11.35], [6.853, 6.375, 9.832], [8.616, 7.689, 7.498], [6.822, 2.654, 15.539], [0.762, 4.067, 11.402], [9.476, 8.678, 10.951], [2.608, 6.528, 8.628], [7.882, 4.2, 10.58], [9.007, 10.452, 6.048], [2.134, 3.565, 12.172], [3.673, 4.558, 10.296], [7.725, 0.538, 9.976], [3.364, 1.935, 10.52], [3.49, 7.952, 6.509], [4.383, 6.92, 12.487], [8.442, 7.525, 11.496], [8.983, 1.468, 9.639], [5.033, 3.077, 12.11], [8.546, 9.016, 5.296], [7.711, 2.586, 12.49], [6.987, 0.029, 8.648], [0.841, 7.789, 7.153], [8.214, 6.169, 5.526], [1.482, 3.083, 5.922], [3.89, 7.424, 10.991], [6.284, 1.96, 12.092], [6.249, 7.796, 6.215], [5.566, 3.624, 7.171], [2.422, 5.148, 9.433], [6.028, 6.928, 12.417], [1.18, 0.572, 9.818], [2.477, 4.132, 6.69], [10.492, 2.224, 7.865], [7.494, 4.89, 13.349], [6.046, 8.773, 10.752], [3.622, 9.885, 9.986], [3.956, 5.502, 13.052], [5.664, 2.043, 7.483], [4.088, 3.887, 6.542], [4.992, 8.235, 8.542], [2.624, 0.495, 10.633], [6.736, 4.058, 6.122], [1.187, 5.338, 10.475], [9.41, 3.754, 5.939], [2.675, 0.726, 21.047], [7.994, 0.78, 18.994], [1.263, 5.982, 21.532], [4.084, 2.482, 19.184], [9.228, 2.486, 19.259], [7.884, 2.484, 23.012], [7.885, 9.48, 23.013], [1.416, 5.983, 19.162], [0.148, 0.733, 21.247], [5.399, 4.234, 21.247], [-0.174, 9.483, 23.059], [5.457, 5.993, 17.559], [9.179, 0.732, 22.639], [3.938, 6.026, 18.948], [1.401, 7.772, 17.15], [1.264, 9.482, 21.532], [9.811, 1.448, 16.208], [7.884, 5.984, 23.014], [9.173, 6.05, 19.226], [8.29, 4.244, 19.008], [6.748, 2.516, 19.281], [1.623, 0.627, 17.301], [6.645, 6.018, 19.356], [1.656, 9.444, 19.428], [2.761, 7.762, 18.807], [5.725, 2.582, 17.48], [7.927, 7.727, 21.055], [2.634, 9.48, 23.005], [7.927, 0.728, 21.056], [-0.175, 2.483, 23.06], [-0.034, 9.593, 16.857], [3.424, 10.302, 15.199], [-0.068, 6.268, 17.69], [5.4, 0.735, 21.247], [2.674, 4.23, 21.049], [0.146, 4.232, 21.244], [3.927, 7.732, 22.634], [-0.736, 0.268, 18.365], [6.515, 9.484, 21.54], [1.262, 2.484, 21.532], [4.083, 9.454, 18.712], [5.073, 2.483, 23.06], [4.039, 7.6, 16.872], [7.064, 4.371, 17.431], [4.484, 4.21, 17.298], [3.926, 0.732, 22.632], [9.179, 4.232, 22.638], [0.219, 2.28, 17.888], [9.548, 8.143, 17.987], [0.149, 7.732, 21.246], [5.4, 7.734, 21.249], [2.985, 4.067, 18.805], [3.927, 4.232, 22.633], [5.074, 5.982, 23.061], [7.072, 9.503, 19.46], [2.835, 1.82, 15.755], [4.257, 1.148, 17.156], [6.514, 2.484, 21.539], [2.632, 2.481, 23.002], [2.634, 5.984, 23.004], [-0.173, 5.981, 23.059], [9.179, 7.732, 22.638], [0.905, 9.155, 15.006], [7.88, 7.692, 19.004], [2.676, 7.728, 21.047], [1.527, 2.432, 19.442], [9.027, 6.313, 16.044], [7.924, 4.231, 21.056], [6.514, 5.983, 21.541], [5.074, 9.485, 23.06], [2.942, 0.652, 18.919], [1.998, 3.244, 17.089], [0.702, 10.304, 13.305], [2.718, 8.271, 15.405], [6.641, 7.792, 17.399], [6.026, 0.796, 13.173], [1.237, 1.661, 14.423], [4.064, 2.925, 14.811], [4.458, 10.078, 13.444], [5.287, 9.596, 16.991], [-0.566, 4.231, 17.605], [9.378, 0.956, 13.754], [8.129, 4.476, 15.47], [6.13, 5.891, 15.493], [7.556, 0.639, 15.091], [6.171, 9.38, 15.039], [5.34, 4.41, 14.153], [9.782, 3.565, 14.686], [2.582, 0.121, 12.238], [8.779, 9.466, 15.742], [6.842, 0.686, 17.294], [7.559, 7.735, 15.46]]}, "run_times": ["melt and quench of 2 cells with the learned potential PET-MAD, 64 runs (164 atoms): 2,241 to 4,167 s each on 4 vCPUs (AMD EPYC, Intel Xeon).", "r²SCAN relaxation, 127 runs (164 atoms): 98 to 1,196 s each on 16 vCPUs (AMD EPYC, Intel Xeon).", "HSE06 single point, 4 runs (164 atoms): 420 to 508 s each on 16 vCPUs (AMD EPYC)."]}